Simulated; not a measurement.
{"formula": "YNi2Ga2", "space_group": "I4/mmm", "property": "Bader charges", "method": {"name": "r²SCAN, with Bader's analysis of the density", "program": "our DFT code", "known_error": "In our tests on over 100 crystals, our DFT code's and VASP's mean charges of an element differed by 0.01 e in the median, and by about 0.3 e at most, in perchlorates, where our DFT code's match a calculation with all the electrons."}, "notes": ["A Bader charge is not an oxidation state: in a salt it's usually smaller, and in an alloy it also counts how the atoms share the space.", "Our own script averages the atoms' charges, and gives any maximum of the density on a bond between two like atoms of a non-metal or metalloid to those atoms.", "Electrons between the atoms, as in an electride, count as an atom's unless the density has a maximum there."], "caution": "The crystal's structure or ground state is in some doubt; see the notes after the results.", "structure": {"cell": {"a": 4.013, "c": 10.016}, "sites": [["Y", "2a", 0, 0, 0], ["Ni", "4d", 0, 0.5, 0.25], ["Ga", "4e", 0, 0, 0.3728]], "relaxed_in": "r²SCAN", "starting_structure": "a calculated one from the Open Quantum Materials Database"}, "values": {"mean_charges_e": {"Y": 1.74, "Ni": -0.52, "Ga": -0.35}, "mean_basin_volumes_Å3": {"Y": 15.5, "Ni": 15.3, "Ga": 17.2}}, "ground_state": {"method": "r²SCAN", "program": "our DFT code", "energy_above_hull_meV_per_atom": 39, "magnetic_order": "antiferromagnetic", "kind_of_order_is_decided_in_this_method": false}, "notes_on_the_results": {"notes": ["The remaining notes are on the crystal's structure and ground state.", "Another structure of this formula, one from OQMD in space group P4/nmm, lies 16 meV per atom below the crystal.", "The magnetic order is undecided, since the lowest states are too close to rank with confidence. DFT often gives a metal weak moments that the real one lacks, so this one's may not be real."]}, "run_times": {"this_property": ["Our DFT code, r²SCAN single point with Bader charges (10 atoms, 576 k-points, spin-polarised): 29 s on 16 vCPUs (Intel Xeon)."]}}